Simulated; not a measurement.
{"material": "amorphous Ta₀.₇Si₀.₃O₁.₇₁N₀.₄₃ on 4H-SiC", "family": "amorphous insulators on GaN and silicon carbide", "design": {"channel": "4H-SiC", "host": "Ta", "guest": "Si", "share": 0.3, "nitrogen": 0.2}, "what": "band alignment of amorphous Ta₀.₇Si₀.₃O₁.₇₁N₀.₄₃ on 4H-SiC(0001)", "method": "The line-up is the mean of 10 stacks in r²SCAN, and the insulator's edges are the median of 6 vibrating cells in dielectric-dependent PBE0. All were quenched with the learned potential PET-MAD. The channel's edges are HSE06's, with spin–orbit coupling. The code is our DFT code, but for the channel's lattice and spin–orbit shift and the permittivity, which are VASP's. The interfaces are abrupt, with no interlayer. A stack has a gap if r²SCAN gives it over 0.3 eV at its one k-point. The others are averaged in, and the barriers are unsound if they are the majority. The optical permittivity is from r²SCAN in VASP.", "check_against_measurements": {"summary": "Barriers for holes were compared with 18 photoemission values from three groups, mostly of simple oxides on GaN. A change of insulator within one group's values was 0.63 eV off, against 1.03 eV for predicting no change, but among the metal oxides alone it was hardly better than predicting no change. Barriers for electrons failed the same check (1.6 eV off, no better than no change), and oxynitrides, the interface's own dipole and the other properties are unchecked.", "properties": {"barrier for holes": {"bar": "missed, with an error in a change of 0.63 eV, where 0.5 was allowed and predicting no change gives 1.03", "least_change_taken_as_resolved": "0.65 eV"}}, "failed": {"barrier for electrons": "an error in a change of 1.63 eV, against a bar of 0.50 and 1.60 for predicting no change"}}, "known_limit": "Against 12 measured cases on GaN and SiC, ten of this method's conduction edges were within about 0.8 eV, as often high as low. MgO's was about 3 eV too low, and that of an oxide of Al and Ti 1.5 eV too high. So a change in the barrier for electrons between insulators was no better than predicting none.", "caveats": ["By our own rule, a cell is partly crystallised if its cations' strongest Bragg peak is over half a perfect crystal's. Glassy ones have 0.15 to 0.4 of it, and some lie between.", "The hybrid's gaps of these glasses can miss those of real films by about 2 eV either way. Silica's is 9.9 eV against a measured 8.9 (Afanas'ev and Stesmans, 2000), and MgO's barriers on GaN are 2.3 eV for holes and 0.1 for electrons, against a measured 1.2 and 2.8 (Supardan and colleagues, 2019)."], "percent_of_stacks_with_a_gap": 100.0, "channel_gap_ev": 3.137, "values": {"electron_barrier_ev": 0.168, "hole_barrier_ev": 1.577, "insulator_gap_ev": 4.882, "density_g_cm3": 6.094, "optical_permittivity": 3.95}, "standard_errors_of_sampling": {"electron_barrier_ev": 0.104, "hole_barrier_ev": 0.1, "insulator_gap_ev": 0.089, "density_g_cm3": 0.087, "optical_permittivity": 0.064}, "partly_crystallised_but_counted_with_the_rest": {"stacks": "0 of 10", "cells_of_the_glass": "0 of 6"}, "definitions": "The barrier for holes is the channel's valence edge less the insulator's, and that for electrons is the insulator's conduction edge less the channel's. By our own rule, the glass's valence edge passes over one filled level for every 20 anions, which in oxides usually puts it 0.2 to 0.7 eV under the highest, and with nitrogen can put it further. Its conduction edge passes over up to as many empty levels that are spread over fewer than ten atoms.", "run_times": ["r²SCAN and HSE06 on the channel's crystal in our DFT code (8 atoms): 8 s on 16 vCPUs (Intel Xeon).", "melt, quench and vibrations of the glass with PET-MAD, 6 runs (104 atoms): 2,052 to 2,814 s each on 4 vCPUs (AMD EPYC).", "r²SCAN relaxation of the glass in our DFT code, 6 runs (104 atoms): 312 to 762 s each on 16 vCPUs (Intel Xeon).", "levels of the glass in our DFT code, once with HSE06 and twice with dielectric-dependent PBE0, 6 runs (104 atoms): 174 to 1,198 s each on 16 vCPUs (AMD EPYC, Intel Xeon).", "melt and quench of the insulator on the channel with PET-MAD, 10 runs (273 atoms): 737 to 3,133 s each on 16 vCPUs (AMD EPYC, Intel Xeon).", "r²SCAN relaxation of the stack in our DFT code, 10 runs (369 atoms): 167 to 811 s each on 16 vCPUs (Intel Xeon)."]}